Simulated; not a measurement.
{"formula": "In4Sn3O12", "space_group": "P-1", "property": "quasiparticle band gap", "method": {"name": "G₀W₀ from r²SCAN, without phonons or spin–orbit coupling, but for the values that name the coupling", "program": "dft", "known_error": "In our tests on 25 oxides such as SnO₂, CaO and LaAlO₃, G₀W₀ from r²SCAN missed 12 measured band gaps by 0.4 eV on average, either way, and lay 0.3 above 13 edges of absorption."}, "notes": ["For the gap with spin–orbit coupling, each band edge is moved as the coupling moves it in r²SCAN.", "Excitons absorb light below this gap: by some tens of meV in a covalent semiconductor, by up to several tenths of an eV in an oxide, and by 1 to 4 eV where molecular ions or separate groups, such as NO₂⁻ or VO₄³⁻, hold them.", "The DFT code gives the quasiparticle levels, and our own scripts extrapolate them in plane waves and k-points and interpolate them onto a denser mesh of k-points.", "Coordinates of k are in the reciprocal axes of the conventional cell."], "caution": "Some of these results are doubtful; see the notes after them.", "structure": {"cell": {"a": 6.175, "b": 6.278, "c": 12.513, "alpha": 99.46, "beta": 99.6, "gamma": 99.27}, "sites": [["In", "2i", 0.105, 0.1345, 0.4068], ["In", "2i", 0.185, 0.3931, 0.6838], ["In", "2i", 0.2025, 0.396, 0.1857], ["In", "2i", 0.3623, 0.6845, 0.9484], ["Sn", "2i", 0.1017, 0.1415, 0.9087], ["Sn", "2i", 0.3588, 0.6758, 0.4486], ["Sn", "2i", 0.4942, 0.9945, 0.7473], ["O", "2i", 0.0745, 0.4132, 0.8415], ["O", "2i", 0.0869, 0.8368, 0.9626], ["O", "2i", 0.0904, 0.8188, 0.4601], ["O", "2i", 0.0952, 0.4228, 0.3424], ["O", "2i", 0.1818, 0.0452, 0.1999], ["O", "2i", 0.1816, 0.0555, 0.7039], ["O", "2i", 0.311, 0.4089, 0.0374], ["O", "2i", 0.3298, 0.4268, 0.5434], ["O", "2i", 0.4075, 0.7004, 0.2895], ["O", "2i", 0.4161, 0.6826, 0.7795], ["O", "2i", 0.4309, 0.1012, 0.9031], ["O", "2i", 0.4545, 0.1117, 0.4111]], "relaxed_in": "r²SCAN", "starting_structure": "a calculated one from the Materials Project"}, "values": {"band_gap_eV": 3.06, "gap_type": "indirect, but nearly direct", "valence_top_at": "near k = (−0.43, 0.3, 0.32)", "conduction_bottom_at": "Γ", "least_direct_gap_eV": 3.09, "least_direct_gap_at": "Γ", "numerical_error_eV": 0.08, "quasiparticle_weight_at_valence_top": 0.76, "quasiparticle_weight_at_conduction_bottom": 0.83, "gap_between_the_same_states_in_r²SCAN_eV": 1.79, "gap_between_the_same_states_with_bare_exchange_eV": 10.6, "band_gap_with_spin_orbit_eV": 3.06, "least_direct_gap_with_spin_orbit_eV": 3.1}, "measured": ["Measured on In4Sn3O12 (alloy, R-3): optical gap 3.8 eV (film, UV absorption edge).", "Measured on In4Sn3O12 (R-3): optical gap 3.5 eV (rough estimate from transmission spectrum, degenerate n-type sputtered film, optical transmission).", "Measured on In4Sn3O12 (phase not stated): optical gap 3.5 eV (film, 1e+21 carriers per cm³, 298 K, rough value, sputtered at room temperature, degenerate n-type, optical transmission)."], "ground_state": {"method": "r²SCAN", "program": "dft", "energy_above_hull_meV_per_atom": 39, "band_gap_eV": 1.79, "band_gap_with_spin_orbit_eV": 1.8, "magnetic_order": "none"}, "notes_on_the_results": {"notes": ["Other k-points, in another valley or along a flat band, lie so near an edge in energy that whether the gap is direct is too close to tell. Taken at face value, the valence band is 0.03 eV lower at the zone-boundary point k = (0.5, 0, 0) than at a point near k = (−0.43, 0.3, 0.32).", "On 16 k-points, with the screening and the empty bands cut off at 100 eV, G₀W₀'s gap is an unconverged 2.62 eV. Extrapolating the mesh, from 4 and 16 points, changes that by +0.03 eV. Extrapolating the basis, by runs with harder PAW files and cutoffs of up to 260 eV on a coarser mesh, and by a remainder that is fitted to higher cutoffs in small cells, changes it by +0.41 eV. An edge lies between the mesh's points, where the correction is interpolated. The numerical error is about ±0.08 eV, mostly from the basis.", "Spin–orbit coupling changes r²SCAN's gap by under 0.02 eV."]}, "run_times": {"this_property": ["G₀W₀@r²SCAN quasiparticle energies with their ground state, 3 runs (38 atoms): from 47 s (2 k-points, 1,217 bands, 100 eV screening cutoff) to 84 s (2 k-points, 1,353 bands, 105 eV screening cutoff) on 4 vCPUs (AMD EPYC), summing to 3.3 min.", "G₀W₀@r²SCAN quasiparticle energies with their ground state, 2 runs (38 atoms): 23 s (16 k-points, 1,217 bands, 100 eV screening cutoff) and 2.5 min (2 k-points, 4,628 bands, 260 eV screening cutoff) on 60 vCPUs.", "G₀W₀@r²SCAN quasiparticle energies with their ground state (38 atoms, 2 k-points, 2,449 bands, 165 eV screening cutoff): 62 s on 16 vCPUs (AMD EPYC).", "r²SCAN single point with band energies, 2 runs (38 atoms, 24 k-points): 27 s (bands at 6 k-points) and 57 s (bands at 2 k-points) on 4 vCPUs.", "r²SCAN+SOC single point with band energies (38 atoms, 24 k-points, with a search for the band edges over many further k-points): 34 s on 16 vCPUs (AMD EPYC).", "Together these used 3.6 vCPU-hours."]}}